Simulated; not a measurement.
{"formula": "HgZn2In2I6", "space_group": "P-1", "property": "Bader charges", "method": {"name": "r²SCAN+rVV10, with Bader's analysis of the density", "program": "our DFT code", "known_error": "In our tests on over 100 crystals, our DFT code's and VASP's mean charges of an element differed by 0.01 e in the median, and by about 0.3 e at most, in perchlorates, where our DFT code's match a calculation with all the electrons."}, "notes": ["A Bader charge is not an oxidation state: in a salt it's usually smaller, and in an alloy it also counts how the atoms share the space.", "Our own script averages the atoms' charges, and gives any maximum of the density on a bond between two like atoms of a non-metal or metalloid to those atoms.", "The values leave out spin–orbit coupling.", "The remaining notes are on the crystal's structure and ground state.", "The gap of a halide in r²SCAN+rVV10 is typically 25 to 35% too narrow, by our tests.", "With spin–orbit coupling a gap in r²SCAN+rVV10 is usually too narrow, so it needn't be nearer the real one than the gap without."], "values": {"mean_charges_e": {"Hg": -0.05, "Zn": 0.79, "In": 0.67, "I": -0.48}, "mean_basin_volumes_Å3": {"Hg": 38.1, "Zn": 15.0, "In": 30.8, "I": 45.9}}, "structure": {"cell": {"a": 7.012, "b": 7.339, "c": 8.79, "alpha": 104.85, "beta": 92.51, "gamma": 110.58}, "sites": [["Hg", "1a", 0, 0, 0], ["Zn", "2i", 0.1788, 0.6851, 0.6608], ["In", "2i", 0.1652, 0.8375, 0.2433], ["I", "2i", 0.2325, 0.4539, 0.3853], ["I", "2i", 0.3039, 0.604, 0.9036], ["I", "2i", 0.3056, 0.0564, 0.6599]], "relaxed_in": "r²SCAN+rVV10", "starting_structure": "a calculated one from the Alexandria database"}, "ground_state": {"method": "r²SCAN+rVV10", "program": "our DFT code", "energy_above_hull_meV_per_atom": 41, "magnetic_order": "none"}, "run_times": {"this_property": ["Our DFT code, r²SCAN+rVV10 single point with Bader charges (11 atoms, 120 k-points): 14 s on 16 vCPUs (AMD EPYC)."]}}